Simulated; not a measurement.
{"formula": "AgAu2SnTe4", "space_group": "I-42m", "property": "plasma frequency and Fermi velocity", "method": {"name": "r²SCAN+rVV10", "program": "The DFT code and BoltzTraP2 26.3.1", "known_error": "In our tests on 28 metals, its plasma frequencies missed the measured ones by 13% in the median and were mostly too high, most of all in the magnets Fe and FeSn, at 1.7 and 2.6 times the measured."}, "notes": ["BoltzTraP2 interpolated the bands from 89 irreducible k-points. The sums over the Fermi surface are at 300 K, without spin–orbit coupling. The plasma frequency is Drude's, unscreened. All electrons are taken to have one mean free path λ, which isn't calculated. Correlations that make electrons heavier are left out."], "values": {"plasma_frequency_eV": 3.05, "rms_fermi_velocity_1e5_m_per_s": 5.02, "resistivity_times_mean_free_path_1e-16_ohm_m2": 29.0, "lowest_plasma_frequency_eV": 2.92, "highest_plasma_frequency_eV": 3.12, "resistivity_times_mean_free_path_along_best_axis_1e-16_ohm_m2": 27.9, "resistivity_times_mean_free_path_along_worst_axis_1e-16_ohm_m2": 31.5}, "structure": {"cell": {"a": 6.302, "c": 12.692}, "sites": [["Ag", "2a", 0, 0, 0], ["Au", "4d", 0, 0.5, 0.25], ["Sn", "2b", 0, 0, 0.5], ["Te", "8i", 0.2456, 0.2456, 0.1303]], "relaxed_in": "r²SCAN+rVV10", "starting_structure": "a calculated one from the Alexandria database"}, "ground_state": {"method": "r²SCAN+rVV10", "program": "dft", "energy_above_hull_meV_per_atom": 89, "magnetic_order": "none"}, "notes_on_the_results": {"notes": ["The plasma frequency is 3.12 eV in the ab plane and 2.92 along c, with a root mean square of 3.05. On their own k-mesh, these sums have 0.45 states per eV and atom at the Fermi level.", "The resistivity times λ is 27.9 × 10⁻¹⁶ Ω m² in the ab plane and 31.5 along c, with a harmonic mean of 29.0."]}, "run_times": {"this_property": ["r²SCAN+rVV10 single point with band energies (8 atoms, 200 k-points, bands at 38 k-points): 29 s on 4 vCPUs (AMD EPYC).", "r²SCAN+rVV10 single point with band energies, 2 runs (8 atoms, 200 k-points): 15 s (bands at 89 k-points) and 33 s (bands at 320 k-points) on 16 vCPUs (AMD EPYC).", "BoltzTraP2, band interpolation and Boltzmann transport, 2 runs (8 atoms, 3 bands): 3 s (38 irreducible k-points) and 3 s (89 irreducible k-points) on 4 vCPUs (AMD EPYC).", "Together these used 15 vCPU-minutes."]}}